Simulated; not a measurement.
{"formula": "Ti3TaFe8", "space_group": "R3m", "property": "plasma frequency and Fermi velocity", "method": {"name": "r²SCAN", "program": "The DFT code and BoltzTraP2 26.3.1", "known_error": "In our tests on 28 metals, its plasma frequencies missed the measured ones by 13% in the median and were mostly too high, most of all in the magnets Fe and FeSn, at 1.7 and 2.6 times the measured."}, "notes": ["BoltzTraP2 interpolated the bands from 1030 irreducible k-points. The sums over the Fermi surface are at 300 K, without spin–orbit coupling. The plasma frequency is Drude's, unscreened. All electrons are taken to have one mean free path λ, which isn't calculated. Correlations that make electrons heavier are left out.", "These are the figures of the magnetic order that is given, and can change much with that order.", "The remaining notes are on the crystal's structure and ground state.", "r²SCAN puts the magnetic metals Cr, Fe and Co too low in energy beside many of their compounds, so one that has been made can seem unstable, most of all where that element is among its competing phases.", "r²SCAN can give a metal moments that are too large, or that the real one lacks, and can choose the wrong order."], "values": {"plasma_frequency_eV": 3.55, "rms_fermi_velocity_1e5_m_per_s": 3.23, "resistivity_times_mean_free_path_1e-16_ohm_m2": 13.5, "lowest_plasma_frequency_eV": 3.39, "highest_plasma_frequency_eV": 3.63, "resistivity_times_mean_free_path_along_best_axis_1e-16_ohm_m2": 12.9, "resistivity_times_mean_free_path_along_worst_axis_1e-16_ohm_m2": 15.0, "spin_polarisation_of_current_percent": 4}, "structure": {"cell": {"a": 4.829, "c": 23.66}, "sites": [["Ti", "3a", 0, 0, 0], ["Ti", "3a", 0, 0, 0.1246], ["Ti", "3a", 0, 0, 0.4984], ["Ta", "3a", 0, 0, 0.6239], ["Fe", "3a", 0, 0, 0.3118], ["Fe", "3a", 0, 0, 0.8117], ["Fe", "9b", 0.1667, 0.8333, 0.395], ["Fe", "9b", 0.1664, 0.8336, 0.8951]], "relaxed_in": "r²SCAN", "starting_structure": "a guess, made by putting other elements into another crystal's structure, and relaxing or resizing it with learned potentials"}, "ground_state": {"method": "r²SCAN", "program": "dft", "energy_above_hull_meV_per_atom": 2, "magnetic_order": "ferrimagnetic"}, "notes_on_the_results": {"notes": ["The plasma frequency is 3.63 eV in the ab plane and 3.39 along c, with a root mean square of 3.55.", "The resistivity times λ is 12.9 × 10⁻¹⁶ Ω m² in the ab plane and 15.0 along c, with a harmonic mean of 13.5.", "The mean plasma frequency is 2.56 eV for the majority spin and 2.46 eV for the minority spin, which add in squares. In these sums the two spins have 0.28 and 0.33 states per eV and atom, with root-mean-square velocities of 3.45 and 3.03 × 10⁵ m/s. With one relaxation time, the current's spin polarisation is 4%, in favour of the majority spin."]}, "run_times": {"this_property": ["r²SCAN single point with band energies, 10 runs (12 atoms, 500 k-points, spin-polarised): from 36 s (bands at 144 k-points) to 65 s (bands at 320 k-points) on 16 vCPUs, summing to 8.8 min.", "BoltzTraP2, band interpolation and Boltzmann transport, 4 runs (12 atoms): from 6 s (17 bands, 58 irreducible k-points) to 12 s (18 bands, 1,030 irreducible k-points) on 4 vCPUs (AMD EPYC), summing to 33 s.", "Together these used 2.4 vCPU-hours."]}}